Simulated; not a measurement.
{"formula": "La5SeS4", "space_group": "Immm", "property": "relaxed structure and formation energy", "method": {"name": "r²SCAN+rVV10", "program": "dft"}, "notes": ["A learned potential took the relaxation's first steps, and DFT finished it. No distortion of lower symmetry was looked for, except any that an order of spins or orbitals brings, so the crystal may be unstable against one.", "The hull is built from a list of measured and predicted phases of these elements, in the same method. Most of those were relaxed by a learned potential and then loosely by DFT, which in a few left the potential's cell as it was.", "The states at the Fermi level are averaged over about 0.1 eV.", "A label such as La1 counts that element's sites, in the structure's order.", "The formation energy is relative to double hcp La, trigonal Se and orthorhombic S₈.", "Our list of phases has no other structure of this formula, so none was compared."], "structure": {"cell": {"a": 4.174, "b": 5.913, "c": 20.914}, "sites": [["La", "2a", 0, 0, 0], ["La", "4i", 0, 0, 0.1997], ["La", "4i", 0, 0, 0.3953], ["Se", "2d", 0.5, 0, 0.5], ["S", "4j", 0.5, 0, 0.1001], ["S", "4j", 0.5, 0, 0.2981]], "relaxed_in": "r²SCAN+rVV10", "before_relaxation": {"source": "a calculated one from the Alexandria database", "space_group": "Immm", "cell": {"a": 4.184, "b": 5.933, "c": 20.961}, "sites": [["La", "2a", 0, 0, 0], ["La", "4i", 0, 0, 0.1996], ["La", "4i", 0, 0, 0.3953], ["Se", "2d", 0.5, 0, 0.5], ["S", "4j", 0.5, 0, 0.1001], ["S", "4j", 0.5, 0, 0.298]]}}, "values": {"formation_energy_eV_per_atom": -2.421, "energy_above_hull_meV_per_atom": 7, "cohesive_energy_eV_per_atom": 6.04, "band_gap_eV": 0.0, "states_at_fermi_level_per_eV_per_atom": 0.58, "unenhanced_sommerfeld_coefficient_mJ_per_K2_per_mol_of_atoms": 1.37, "density_g_per_cm3": 5.8, "volume_Å3_per_atom": 25.81, "magnetic_order": "none", "dimensions_of_bonding": 3, "is_polar": false, "nearest_neighbours_Å": {"La–S": 2.91, "La–Se": 2.96}, "neighbours": {"La1": "4 S at 2.96 Å and 2 Se at 2.96 Å [LaS₄Se₂ octahedron]", "La2": "6 S (2 at 2.93, 2 at 2.95 and 2 at 2.96 Å) [LaS₆ octahedron]", "La3": "4 S (2 at 2.91 and 2 at 2.96 Å) and 2 Se at 3.03 Å [LaS₄Se₂ octahedron]", "Se": "6 La (2 at 2.96 and 4 at 3.03 Å)", "S1": "6 La (2 at 2.95 and 4 at 2.96 Å)", "S2": "6 La (2 at 2.91, 2 at 2.93 and 2 at 2.96 Å)"}, "lowest_mixture_of_other_formulas": [{"formula": "LaS", "space_group": "Fm-3m", "share_of_atoms": 0.8, "formation_energy_eV_per_atom": -2.466, "structure_is_from": "the Materials Project"}, {"formula": "LaSe", "space_group": "Fm-3m", "share_of_atoms": 0.2, "formation_energy_eV_per_atom": -2.274, "structure_is_from": "the Materials Project"}], "energy_above_that_mixture_meV_per_atom": 7}, "notes_on_the_results": {"notes": ["Through their 2 Se and 4 S, La1 and La3 each share edges with 12 La, and corners with 6 La (La–S/Se–La 176 to 180°). Through its 6 S, La2 shares edges with 12 La, and corners with 6 La (La–S–La 178 to 180°).", "The relaxed crystal is itself among the listed phases, one from Alexandria.", "No lower state came from starting with parallel or opposed spins."], "on_the_method": {"known_error": "On compounds with a large volume per atom in our tests, it missed measured formation enthalpies by 0.06 eV per atom and volumes by 1.7% on average. Its competing phases and elements may have used any of our builds. Put on one zero, their energies agreed within 0.13 meV per atom in nine of ten, but about one magnetic run in fifty ended in another state."}}, "run_times": {"relaxation_and_ground_state": ["The learned potential PET-MAD, first guess at the structure, which DFT may not use (10 atoms): 17 s on 4 vCPUs (AMD EPYC).", "r²SCAN+rVV10 single point, 10 runs (10 atoms): from 12 s (120 k-points, light settings) to 25 s (120 k-points, spin-polarised, light settings) on 4 vCPUs (AMD EPYC), summing to 3.1 min.", "r²SCAN+rVV10 single point, 2 runs: 9 s (10 atoms, 336 k-points) and 14 s (20 atoms, 60 k-points, spin-polarised, light settings) on 16 vCPUs (AMD EPYC).", "r²SCAN+rVV10 relaxation, 2 runs (10 atoms): 11 s (200 k-points, 5 steps) and 17 s (336 k-points, 4 steps) on 16 vCPUs (AMD EPYC).", "r²SCAN+rVV10 single point with band energies (10 atoms, 240 k-points, bands at 185 k-points): 15 s on 16 vCPUs (AMD EPYC).", "Together these used 31 vCPU-minutes."]}}